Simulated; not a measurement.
{"property": "XPS core-level shifts at a defect", "host": "4H-SiC", "formula": "SiC", "space_group": "P6_3mc", "defect": "Ga on a site of Si next to S on a site of C", "symbol": "Ga_Si–S_C(+1)", "charge": 1, "series": ["Core-level shifts of Ga in 4H-SiC", "Core-level shifts of S in 4H-SiC", "Core-level shifts of the host's atoms around a guest on a site of Si next to S on a site of C in 4H-SiC"], "method": "Every value is calculated by DFT, and not measured, in the plane-wave PAW program VASP 6.6.1. The cell has 160 sites, on a lattice from r²SCAN in our DFT code, with one mean-value k-point, a cutoff of 410 eV, a finer grid for the density than usual and the PAW files C, Ga_d_GW, S_GW and Si_GW. The start is the lowest state of this charge in an earlier search of many sites, shapes and spins, in r²SCAN and HSE06. Its relaxation is in the meta-GGA r²SCAN, as a closed shell. That state's bonds, charges and core levels are used to choose at most three atoms, within 5.5 Å of the defect. On that structure, r²SCAN, the screened hybrid HSE06 and the GGA PBEsol give each one's binding energy as the difference of two total energies (ΔSCF), without and with a whole core hole. Its electron leaves the cell, the valence electrons relax, and the atoms and the other core electrons are held. The hole has no spin, and there is no spin–orbit coupling. Such an energy holds a constant of the PAW file, so only its shift is given, from a reference in the same supercell. Our own code aligns each cell with the perfect one by its far atoms' core levels, and takes out the potential of a charged defect's images, as Kumagai and Oba's point charges (Phys. Rev. B 89, 195205) in the crystal's calculated static permittivity. Bader charges are from critic2, with the smooth valence density summed in the whole density's basins, so they can differ from all-electron ones. The warm-ups start from neutral atoms' density, which in a charged cell draws a harmless warning from VASP's mixer (BRMIX).", "definitions": "A positive shift is to a higher binding energy. It's that between two peaks of one sample, with one Fermi level, in the limit of few defects. A defect that moves the Fermi level also moves all the peaks together, which isn't counted. A charged defect's own potential is counted, with no screening by free carriers or by a nearby defect of the other sign. The initial-state part is from the Kohn–Sham core level in the ground state, and the screening part is the rest, which is negative where the electrons screen the hole better than at the reference. The final state is the one that an SCF with a closed shell reached, and there are no satellites, widths or intensities. Few atoms lie beside a dilute defect, so a shift doesn't show that its peak could be seen. A small v is a vacancy.", "lab_check": "This method missed its lab check, whose mark was a mean miss of 25%. On 36 shifts of a host's atom with one or two known bonds changed, r²SCAN's mean miss was 0.63 eV, or 56% of the measured shifts' mean size (59% in HSE06 and 52% in PBEsol). Of the 34 that were measured at 0.3 eV or more, it gave 33 the right sign and 1 almost no shift, but it gave the smaller shift of Si–H in silicon the wrong sign. All are lines of O, C, Si, Ge or As, so no metal's line was checked, and none was measured at a lone defect in a bulk crystal. They are of the same bond at a surface, at an interface or in a film, where its strain, screening and charge differ. Our shift was too large in 13 of the 14 where our defect was charged (mostly O–H), and too small in 15 of the 22 where it was neutral. On 6 shifts between two forms of a guest, mostly in heavily doped or implanted samples, r²SCAN's mean miss was 2.55 eV (89%), with every sign right. Most of that miss is from two shifts in SiO₂ between forms of opposite charge, which it made about 2.5 times too large.", "known_error": "In our tests in r²SCAN, a cell about twice as large moved 35 shifts at 16 charged defects by a mean 0.02 eV (1.5% of their mean size) and at most 0.08, and 12 shifts at 6 neutral ones by a mean 0.04 eV (6%) and at most 0.15, at a deep defect in silicon. A cutoff of 600 eV with harder PAW files for the light elements moved 20 shifts by a mean 0.01 eV (0.7%). Like atoms' core levels in the perfect cells differ by up to 0.04 eV, and mostly by under 0.01, so a shift of under 0.1 eV means little. Searching 61 defects again, with three times the random moves, found a lower state at 7 of their 183 stable charges (4%).", "notes": ["In our tests on a few gas molecules, the frozen core of this PAW file for S made S 2p shifts about 6% larger than all-electron ΔSCF's in PySCF."], "lines": [{"line": "Ga 2p", "atom": "Ga1", "which": "the defect's own Ga", "neighbours_in_r²SCAN": "3 C at 1.94 to 1.95 Å and 1 S at 2.27 Å", "Bader_charge_in_r²SCAN_e": 1.24, "against": "the line of Ga_Si(-1) in the same crystal", "shift_eV": {"r²SCAN": 1.4, "HSE06": 1.41, "PBEsol": 1.35}, "agreement_between_methods": "The three methods agree on the sign. They span 0.06 eV, or 4% of their mean size.", "parts_in_r²SCAN_eV": {"initial_state": 1.43, "screening": -0.03}, "alignment_and_images_included_in_r²SCAN_eV": 0.74, "reference_sites_in_r²SCAN": [{"neighbours": "4 C at 2.00 to 2.01 Å", "Bader_charge_e": 1.25}]}, {"line": "S 2p", "atom": "S2", "which": "the defect's own S", "neighbours_in_r²SCAN": "3 Si at 2.15 to 2.17 Å and 1 Ga at 2.27 Å", "Bader_charge_in_r²SCAN_e": -1.51, "against": "the line of S_C(+2) in the same crystal", "shift_eV": {"r²SCAN": -0.77, "HSE06": -0.77, "PBEsol": -0.72}, "agreement_between_methods": "The three methods agree on the sign. They span 0.05 eV, or 7% of their mean size.", "parts_in_r²SCAN_eV": {"initial_state": -0.78, "screening": 0.01}, "alignment_and_images_included_in_r²SCAN_eV": -0.36, "reference_sites_in_r²SCAN": [{"neighbours": "4 Si at 2.18 to 2.19 Å", "Bader_charge_e": -1.61}]}, {"line": "C 1s", "atom": "C4", "which": "the C whose bonds the defect changes most, or one of several such, which is on or near a site of its own, 1.9 Å from the nearest part of the defect", "neighbours_in_r²SCAN": "3 Si at 1.85 to 1.86 Å and 1 Ga at 1.95 Å", "Bader_charge_in_r²SCAN_e": -2.52, "against": "the line of C on the same kind of site in the perfect crystal", "shift_eV": {"r²SCAN": -0.05, "HSE06": -0.06, "PBEsol": -0.01}, "shift_from_the_mean_line_of_all_its_sites_eV": {"r²SCAN": -0.02, "HSE06": -0.03, "PBEsol": 0.02}, "agreement_between_methods": "The three methods agree that it's within 0.1 eV of zero. They span 0.05 eV.", "parts_in_r²SCAN_eV": {"initial_state": 0.03, "screening": -0.08}, "alignment_and_images_included_in_r²SCAN_eV": 0.38, "reference_sites_in_r²SCAN": [{"share": 0.5, "neighbours": "4 Si at 1.88 to 1.90 Å", "Bader_charge_e": -2.77, "shift_from_the_mean_eV": -0.03}, {"is_this_atom's": true, "share": 0.5, "neighbours": "4 Si at 1.89 Å", "Bader_charge_e": -2.77, "shift_from_the_mean_eV": 0.03}]}], "structure_in_r²SCAN": {"shape": "One Ga lies 0.33 Å from a 4-fold site of Si, with 3 C at 1.94 to 1.95 Å and 1 S at 2.27 Å. One S lies on a 4-fold site of C, with 3 Si at 2.15 to 2.17 Å and 1 Ga at 2.27 Å. Those two atoms are 2.27 Å apart. The site of Si that holds Ga is of kind 2 of 2, which has 4 C at 1.89 to 1.90 Å in the perfect crystal. The site of C that holds S is of kind 2 of 2, which has 4 Si at 1.89 Å in the perfect crystal.", "largest_force_eV_per_Å": 0.02, "triplet_above_the_closed_shell_at_this_structure_and_k_point_eV": 2.9, "nearest_and_most_shifted_atoms": {"columns": "atom, x, y and z (Å from the defect's middle), Bader charge (e), and initial-state shift (eV; C 1s, Ga 2p, S 2p and Si 2p) from its own site in the perfect crystal, or for one of the defect's own atoms from its reference", "rows": ["Ga1 0.922 0.532 0.395 +1.24 +1.43", "S2 -0.921 -0.531 -0.395 -1.51 -0.78", "C3 2.314 -0.573 -0.395 -2.52 +0.03", "C4 0.660 2.290 -0.395 -2.52 +0.03", "C5 0.662 0.381 2.322 -2.52 +0.07", "Si6 -2.651 0.499 0.369 +2.76 +0.97", "Si7 -0.892 -2.545 0.370 +2.76 +0.97", "Si8 -0.889 -0.511 -2.564 +2.77 +1.02", "Si9 2.200 3.087 0.270 +2.77 +0.14", "Si10 3.775 0.360 0.271 +2.77 +0.14", "Si11 0.654 2.161 2.841 +2.79 +0.14", "Si12 2.201 -0.515 2.843 +2.79 +0.14", "C13 -2.455 -1.415 -2.904 -2.77 +0.57", "C14 -2.449 -3.214 -0.350 -2.77 +0.58", "C15 -4.010 -0.514 -0.352 -2.77 +0.58", "C16 0.677 -1.412 -2.897 -2.77 +0.57", "C17 -2.437 2.180 -0.351 -2.77 +0.57", "C18 -2.444 0.384 2.202 -2.76 +0.59", "C19 -0.889 -2.309 2.202 -2.76 +0.59"]}, "references": {"Ga_Si(-1)": "One Ga lies on a 4-fold site of Si, with 4 C at 2.00 to 2.01 Å. The site of Si that holds Ga is of kind 2 of 2, which has 4 C at 1.89 to 1.90 Å in the perfect crystal.", "S_C(+2)": "One S lies on a 4-fold site of C, with 4 Si at 2.18 to 2.19 Å. The site of C that holds S is of kind 1 of 2, which has 4 Si at 1.88 to 1.90 Å in the perfect crystal."}, "primitive_cell_Å": ["3.0779 0.0000 0.0000", "-1.5390 2.6655 0.0000", "0.0000 0.0000 10.0772"], "supercell_matrix": [[0, 4, 0], [2, -1, -1], [-5, -2, 0]], "nearest_image_Å": 12.3}, "run_times": ["r²SCAN relaxation in VASP, with core levels and a triplet's single point, 3 runs (160 atoms): 332 to 661 s each on 16 vCPUs (AMD EPYC, Intel Xeon).", "r²SCAN relaxation of the perfect cell in VASP, with core levels (160 atoms): 178 s on 16 vCPUs (AMD EPYC).", "r²SCAN single point in VASP, and its Bader charges in critic2, 4 runs (160 atoms): 277 to 429 s each on 16 vCPUs (AMD EPYC).", "r²SCAN single points without a core hole and with each, in VASP, from a semilocal warm-up, 4 runs (160 atoms): 264 to 673 s each on 16 vCPUs (AMD EPYC, Intel Xeon).", "HSE06 single point without a core hole, in VASP, from a semilocal warm-up, 4 runs (160 atoms): 472 to 788 s each on 16 vCPUs (AMD EPYC, Intel Xeon).", "HSE06 single point with a core hole, in VASP, from a semilocal warm-up, 7 runs (160 atoms): 405 to 881 s each on 16 vCPUs (AMD EPYC, Intel Xeon).", "PBEsol single points without a core hole and with each, in VASP, from a semilocal warm-up, 4 runs (160 atoms): 139 to 337 s each on 16 vCPUs (AMD EPYC).", "PBEsol single point without a core hole, in VASP, from a semilocal warm-up (160 atoms): 79 s on 16 vCPUs (AMD EPYC)."]}